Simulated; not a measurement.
{"formula": "Ca2Ir3", "space_group": "Immm", "property": "relaxed structure and formation energy", "method": {"name": "r²SCAN", "program": "dft", "known_error": "On alloys and other crystals with few anions or none in our tests, it missed measured formation enthalpies by 0.05 eV per atom and volumes by 1.5% on average. Its competing phases and elements may have used any of our builds. Put on one zero, their energies agreed within 0.13 meV per atom in nine of ten, but about one magnetic run in fifty ended in another state."}, "notes": ["A learned potential took the relaxation's first steps, and DFT finished it. No distortion of lower symmetry was looked for, except any that an order of spins or orbitals brings, so the crystal may be unstable against one.", "The values with spin–orbit coupling rest on a further run, with no atom moved and the spins started along c. All the others leave it out.", "The hull is built from a list of measured and predicted phases of these elements, in the same method. Most of those were relaxed by a learned potential and then loosely by DFT, which in a few left the potential's cell as it was.", "In our tests the cohesive energies of 22 transition metals missed by 0.4 eV per atom on average, and a compound carries its elements' errors in proportion.", "The states at the Fermi level are averaged over about 0.1 eV.", "A label such as Ir1 counts that element's sites, in the structure's order.", "The formation energy is relative to fcc Ca and fcc Ir.", "The magnetic orders were compared without spin–orbit coupling, which is strong on Ir, and can change which is lowest.", "r²SCAN can give a metal moments that are too large, or that the real one lacks, and can choose the wrong order."], "structure": {"cell": {"a": 4.396, "b": 5.171, "c": 9.036}, "sites": [["Ca", "4i", 0, 0, 0.3012], ["Ir", "2b", 0, 0.5, 0.5], ["Ir", "4g", 0, 0.2637, 0]], "relaxed_in": "r²SCAN", "before_relaxation": {"source": "a calculated one from the Alexandria database", "space_group": "Immm", "cell": {"a": 4.536, "b": 5.078, "c": 9.088}, "sites": [["Ca", "4i", 0, 0, 0.3042], ["Ir", "2b", 0, 0.5, 0.5], ["Ir", "4g", 0, 0.2583, 0]]}}, "values": {"formation_energy_eV_per_atom": -0.456, "energy_above_hull_meV_per_atom": 54, "cohesive_energy_eV_per_atom": 5.56, "band_gap_eV": 0.0, "states_at_fermi_level_per_eV_per_atom": 0.43, "unenhanced_sommerfeld_coefficient_mJ_per_K2_per_mol_of_atoms": 1.02, "density_g_per_cm3": 10.62, "volume_Å3_per_atom": 20.54, "magnetic_order": "antiferromagnetic", "kind_of_order_is_decided_in_this_method": true, "net_moment_μB_per_formula_unit": 0.0, "formation_energy_with_spin_orbit_eV_per_atom": -0.45, "band_gap_with_spin_orbit_eV": 0.0, "states_at_fermi_level_with_spin_orbit_per_eV_per_atom": 0.49, "dimensions_of_bonding": 3, "is_polar": false, "nearest_neighbours_Å": {"Ir–Ir": 2.44, "Ca–Ir": 3.04}, "neighbours": {"Ca": "10 Ir at 3.04 to 3.50 Å and 5 Ca (4 at 3.52 and 1 at 3.59 Å)", "Ir1": "4 Ir at 2.59 Å and 8 Ca (4 at 3.15 and 4 at 3.50 Å) [distorted icosahedron]", "Ir2": "4 Ir (1 at 2.44, 2 at 2.59 and 1 at 2.73 Å) and 6 Ca (2 at 3.04 and 4 at 3.09 Å)"}, "lowest_mixture_of_other_formulas": [{"formula": "CaIr2", "space_group": "P6_3/mmc", "share_of_atoms": 0.825, "formation_energy_eV_per_atom": -0.545, "structure_is_by_analogy": true}, {"formula": "Ca5Ir2", "space_group": "C2/c", "share_of_atoms": 0.175, "formation_energy_eV_per_atom": -0.347, "structure_is_from": "Alexandria"}], "energy_above_that_mixture_meV_per_atom": 54}, "notes_on_the_results": {"notes": ["Another structure of this formula, one built by analogy with a form of Mg₂Ir₃, in space group C2/m, lies 14 meV per atom above the crystal."]}, "run_times": {"relaxation_and_ground_state": ["The learned potential PET-MAD, first guess at the structure, which DFT may not use (5 atoms): 8 s on 4 vCPUs (AMD EPYC).", "r²SCAN single point, 9 runs: from 7 s (5 atoms, 480 k-points, light settings) to 28 s (5 atoms, 864 k-points, spin-polarised) on 4 vCPUs (Intel Xeon), summing to 2.5 min.", "r²SCAN single point, 8 runs (10 atoms, spin-polarised): from 7 s (240 k-points, light settings) to 18 s (288 k-points, light settings) on 16 vCPUs (Intel Xeon), summing to 98 s.", "r²SCAN relaxation, 4 runs (spin-polarised): from 12 s (5 atoms, 432 k-points, 9 steps) to 22 s (10 atoms, 432 k-points, 3 steps) on 16 vCPUs (Intel Xeon), summing to 66 s.", "r²SCAN single point with band energies (10 atoms, 432 k-points, bands at 210 k-points, spin-polarised): 31 s on 16 vCPUs (Intel Xeon).", "r²SCAN single point with density of states (10 atoms, 108 k-points, 864-point k-mesh for the density of states, spin-polarised): 19 s on 16 vCPUs (Intel Xeon).", "r²SCAN+SOC single point with density of states (10 atoms, 108 k-points, 864-point k-mesh for the density of states): 91 s on 16 vCPUs (Intel Xeon).", "Together these used 92 vCPU-minutes."]}}